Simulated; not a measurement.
{"formula": "CuI", "space_group": "F-43m", "property": "the optical frequencies, with the atoms that move in each", "method": {"name": "lattice dynamics at Γ, starting from the crystal as relaxed in RPBE", "program": "our DFT code", "run_in": "RPBE", "as_run": ["Our DFT code calculated the vibrations at Γ by perturbation theory in RPBE, for the relaxed crystal."], "in_general": "The harmonic frequencies at the zone centre of the primitive cell are calculated in the ground state's own method and magnetic order, for a metal or an insulator. They leave out the longitudinal shift, anharmonicity and the rest of the zone, so they can't show that a crystal is stable. Against 15 or more crystals' measurements, r²SCAN's and HSE06's highest frequency was typically 2 or 3% off, more if soft. Our DFT code gives the force constants, or VASP the forces on displaced atoms, from which our own scripts take them. The scripts impose the crystal's symmetry and the acoustic sum rule, and find the modes."}, "notes": ["Our DFT code calculated the vibrations at Γ by perturbation theory in RPBE, for the relaxed crystal."], "values": {"lowest_optical_vibration_at_Γ_in_cm⁻¹": 104, "highest_vibration_at_Γ_without_the_longitudinal_shift_in_cm⁻¹": 104}, "structure": {"cell": {"a": 6.194}, "sites": [["Cu", "4a", 0, 0, 0], ["I", "4c", 0.25, 0.25, 0.25]], "relaxed_in": "RPBE", "starting_structure": "a measured one from the Crystallography Open Database"}, "notes_on_the_results": {"notes": ["Optical vibrations at Γ in cm⁻¹: 104 (×3). Its kinetic energy is 67% Cu and 33% I. In a polar crystal these are the transverse frequencies.", "Each element's frequency in cm⁻¹, if one of its atoms moved in every primitive cell, all in step, with the other atoms held, as a root mean square over sites and directions: Cu 85 and I 60. The root mean square of all the frequencies at Γ, with the three acoustic ones as zero, is 73 cm⁻¹."]}, "run_times": {"this_calculation": ["Our DFT code, RPBE DFPT Γ-point phonons with their ground state (2 atoms, 7×7×7 k-mesh): 6 s on 4 vCPUs (Intel Xeon)."]}}